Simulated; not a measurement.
{"formula": "In2Si2O7", "space_group": "C2/m", "property": "point defect", "of": {"defect": "Sn on In's site"}, "method": {"name": "r²SCAN supercell at one k-point, searched from several starting structures in PBEsol, corrected for its size, and set against HSE06's band edges", "program": "VASP 6.6.1, with our DFT code for the band edges and the permittivity, and pydefect 0.10.1 for the correction", "known_error": "Twenty donors' levels were 0.15 eV from measured ones on average, but the seven deeper than 0.1 eV were 0.4 off and the worst 1.4; formation energies were 0.5 eV off for Schottky and Frenkel pairs, nearly all in halides, and a like calculation of neutral oxygen vacancies was 0.8 eV off."}, "notes": ["Charges from +1 to −1 were calculated, in a supercell of 88 atoms whose images lie 10.3 Å apart. There, at one mean-value k-point, away from Γ, VASP relaxed nine defect structures with PBEsol, and then, with r²SCAN, the best at each charge that the defect held. A relaxation stops, often at its first step in the second functional, once it is predicted to gain under 4 meV more in the first or 8 meV in the second, and that gain is counted. One that runs out of steps may have up to 50 meV left. The size correction (after Kumagai and Oba) uses a static permittivity of 7.6 to 10.3 by axis.", "The remaining notes are on the crystal's structure and ground state.", "The gap in r²SCAN is typically 20 to 30% too narrow, by our tests."], "caution": "Some of these results are doubtful; see the notes after them.", "values": {"host_band_gap_eV": 4.71, "stable_charges": [1, 0], "further_charges_may_be_stable": true, "transition_levels": [{"charges": "+1/0", "above_valence_band_eV": null, "below_conduction_band_eV": null}], "formation_energy_with_fermi_level_at_valence_band_top_eV": {"+1": -2.94, "0": null, "-1": 5.52}, "formation_energy_with_fermi_level_in_mid_gap_eV": -0.58, "growth_for_these_energies": {"favours_the_defect": "most", "chemical_potentials_from_elements_at_0_K_eV": {"Sn": 0.0, "In": -0.54}, "in_equilibrium_with": ["elemental Sn", "solid SiO₂ from the Materials Project", "solid SnO₂ from the Materials Project"]}, "unpaired_electrons": {"+1": 0, "0": 1}}, "structure": {"cell": {"a": 6.65, "b": 8.634, "c": 4.711, "beta": 102.82}, "sites": [["In", "4g", 0, 0.3078, 0], ["Si", "4i", 0.2201, 0, 0.4101], ["O", "2c", 0, 0, 0.5], ["O", "4i", 0.3897, 0, 0.7171], ["O", "8j", 0.2348, 0.1557, 0.2186]], "relaxed_in": "r²SCAN", "starting_structure": "a measured one from the Crystallography Open Database"}, "ground_state": {"method": "r²SCAN", "program": "our DFT code", "energy_above_hull_meV_per_atom": 0, "magnetic_order": "none"}, "notes_on_the_results": {"notes": ["Aligned by the mean electrostatic potential, HSE06's valence-band top lies 0.79 eV below r²SCAN's, and its conduction-band bottom 0.29 eV above r²SCAN's, whose gap is 3.64 eV with the supercell's settings. Unless it is said below, a deep level stays put while those edges move, so its depth changes by that edge's shift.", "It isn't known whether the defect can turn negative.", "At a charge of +1, it has 6 O at 2.05 to 2.15 Å, where In had 6 O at 2.12 to 2.25 Å. At a charge of 0 the defect has the localised electron. 44% of its orbital is on one Sn, with 24% in all on two O nearby. The Sn's 6 bonds to O, of 2.05 to 2.15 Å, lengthen by between 0.09 and 0.17 Å.", "At a charge of −1 it or the atoms near it can rearrange, but the best such structure that was found misses being stable by 0.11 eV where it comes nearest: it has 6 O at 2.28 to 2.47 Å, where In had 6 O at 2.12 to 2.25 Å.", "The following capture's numbers are only for information, and aren't settled, since the energy of one of its two charges isn't. At a charge of 0 the defect can capture a hole from the valence-band top, which frees 3.64 eV. The atoms then move, by 2.5 amu^½ Å in mass-weighted distance, and give 1.47 eV to phonons, so the emission peaks at 2.17 eV. Of that relaxation, 0.37 eV is the correction for the cell's size, mostly for the ions' polarisation beyond it. The motion and its forces are only those within the cell. By the forces that set off that motion, the phonons' mean energy is 67 meV, and so the Huang–Rhys factor is 22. That makes the band 0.74 eV wide at half its height in the cold, and 0.80 eV at 300 K. The two states' parabolas cross 0.80 eV up, which is the classical barrier to capture without light. Any error in HSE06's gap passes into these energies.", "At a charge of 0 the electron is loosely trapped. In our tests such ones came out up to 1.1 eV deeper than in HSE06, so that charge's energy and levels aren't settled.", "These numbers aren't settled, and are only for information. With the Fermi level at the valence-band top, the formation energy came out at 0.70 eV at a charge of 0. A localised carrier's energy is from an orbital of the distorted cell without it, and moves with its band edge from r²SCAN to HSE06. Counted from the valence-band top, the runs put the level (+1/0) at 3.64 eV.", "O₂ is taken as no richer than at 1000 K and 1 bar, and all else is at 0 K. With the Fermi level less than 2.94 eV above the valence-band top its energy is below zero, so it would form until it had pushed the Fermi level back.", "Only the nearest neighbours are listed, so longer bonds may be left out. HSE06 often makes so wide a gap too narrow, by a few tenths of an eV or, in the widest, by over 2 eV, so levels may lie further from one edge or both than is given, and one just inside the true gap may be missed. The edges' error also passes into the formation energies of charged states, and of those with a shallow or localised carrier."]}, "run_times": {"this_property": ["Our DFT code, r²SCAN single point (11 atoms, 80 k-points): 7 s on 4 vCPUs (AMD EPYC).", "Our DFT code, HSE06 single point with band energies (11 atoms, 48 k-points, bands at 3 k-points): 27 s on 16 vCPUs (AMD EPYC).", "Our DFT code, r²SCAN single point with band energies (11 atoms, 144 k-points, bands at 4 k-points): 11 s on 4 vCPUs (AMD EPYC).", "Our DFT code, r²SCAN DFPT Γ-point phonons, permittivity and Born charges with their ground state (11 atoms, 80 k-points, further k-points of its own for the field's response): 21 s on 16 vCPUs (AMD EPYC).", "pydefect, finite-size charge corrections, 13 runs: 2 to 4 s each on 4 vCPUs (AMD EPYC), summing to 37 s.", "Its runs, timed or not, include those on the perfect crystal, and any on an element, but not those behind its hull of competing phases."]}}